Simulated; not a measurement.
{"formula": "RbK2PuBr6", "space_group": "P2_1/c", "property": "magnetic ground state among collinear orders", "method": {"name": "r²SCAN+rVV10", "program": "dft", "known_error": "On compounds of Ce, Yb and the actinides in our tests, it told rightly whether a magnet has a net moment or is an antiferromagnet in 29 of 41, and gave moments to 30 of 43 that have no magnetic order."}, "notes": ["The moments are spins alone, and a site's is that within a sphere whose radius is about 0.4 of its atom's shortest bond.", "The values with spin–orbit coupling rest on a further run, with no atom moved and the spins started along c. All the others leave it out. A small change in an actinide's spin doesn't show that the coupling matters little.", "A partly filled 5f shell has several states in r²SCAN, and a calculation can end in one that is up to 0.1 eV per atom above the lowest, with another gap and another ranking of the magnetic orders.", "The moments on plutonium are the spins alone, without the orbital moment, which opposes the spin and is usually as large or larger. The real moments on plutonium, and their order, may be quite different, or they may vanish. With five 5f electrons plutonium's real moment is about 1 μB at most, and with six it is zero, so a larger spin here doesn't mean a larger real moment.", "r²SCAN puts the filled 5f levels of plutonium too high and the empty ones too low, so the real gap may be much wider than r²SCAN's, as it was by 1.5 to 2 eV in our tests of three dioxides.", "With spin–orbit coupling a gap in r²SCAN+rVV10 is usually too narrow, so it needn't be nearer the real one than the gap without."], "caution": "Some of these results are doubtful; see the notes after them.", "structure": {"cell": {"a": 7.707, "b": 8.592, "c": 13.951, "beta": 127.44}, "sites": [["Rb", "2a", 0, 0, 0], ["K", "4e", 0.2765, 0.0914, 0.7384], ["Pu", "2d", 0.5, 0, 0.5], ["Br", "4e", 0.1072, 0.0774, 0.267], ["Br", "4e", 0.2517, 0.6653, 0.0568], ["Br", "4e", 0.4395, 0.2167, 0.0896]], "relaxed_in": "r²SCAN+rVV10", "starting_structure": "a calculated one from the Alexandria database"}, "values": {"magnetic_order": "ferromagnetic", "kind_of_order_is_decided_in_this_method": false, "net_moment_μB_per_formula_unit": 5.0, "magnetisation_T": 0.16, "site_moments_μB": {"Pu": 4.8}, "with_spin_orbit": {"sizes_of_spin_moments_μB": {"Pu": 4.63}, "net_spin_moment_μB_per_formula_unit": 4.86}, "without_it_on_the_same_k_points": {"sizes_of_spin_moments_μB": {"Pu": 4.8}, "net_spin_moment_μB_per_formula_unit": 5.0}, "list_of_orders": [{"order": "spins opposed in all of the Pu–Pu pairs at 7.71 Å and none at 7.82 Å", "energy_meV_per_magnetic_atom": -0.5}, {"order": "spins opposed in all of the Pu–Pu pairs at 7.71 Å and half at 7.82 Å", "energy_meV_per_magnetic_atom": -0.4}, {"order": "spins opposed in none of the Pu–Pu pairs at 7.71 Å and half at 7.82 Å", "energy_meV_per_magnetic_atom": -0.3}, {"order": "spins opposed in all of the Pu–Pu pairs at 7.71 Å and all at 7.82 Å", "energy_meV_per_magnetic_atom": -0.3}, {"order": "parallel spins", "energy_meV_per_magnetic_atom": 0}]}, "ground_state": {"method": "r²SCAN+rVV10", "program": "dft", "energy_above_hull_meV_per_atom": 43}, "notes_on_the_results": {"notes": ["By their coarse meshes of k-points, the list's energies can be several meV off.", "The magnetic order is undecided, since the lowest states are too close to rank with confidence. One of them has opposed spins and no net moment, and the values are for another. The spins lie 7.7 Å or more apart and hardly couple, so they would be paramagnetic at all but the lowest temperatures.", "This is the lowest state found from 11 collinear starts. The list's distances and energies, per Pu, are from rougher runs with fewer k-points, on the structure relaxed from parallel spins. The differences below zero are too small for those runs to tell, and the lowest had no final run. The list leaves out further states, from +0.1 up."]}}